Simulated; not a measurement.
{"formula": "AgW(PO4)2", "space_group": "C2/m", "property": "refractive index and optical absorption", "method": {"name": "r²SCAN+U by independent particles, moved to HSE06's gap, without excitons, local fields, phonons or spin–orbit coupling", "program": "dft", "known_error": "We have no test on magnets, and in our tests on 54 other crystals with direct gaps over 1.2 eV, it missed the refractive index measured below the gap by 3% on average."}, "notes": ["In a magnet one shift for all transitions is crude, and those within an ion's own shell, which colour many such crystals, are missing. If p, d or f levels of W form a band edge, spin–orbit coupling mixes them, which can brighten a weak or forbidden transition, though not one that parity forbids, and can shrink the spread between polarisations.", "Spin–orbit coupling, which is left out, may change the gap and this spectrum.", "The onsets share the error of HSE06's gap. In our one test on a magnet of a 4d or 5d metal HSE06's gap was about 2 eV wider than the measured one, and in 44 magnetic insulators of 3d metals it missed by 0.7 eV on average.", "The remaining notes are on the crystal's structure and ground state.", "The gap in r²SCAN+U may be too narrow, but a U on Mo or W can also open a gap in a crystal that is really a metal.", "The magnetic orders were compared without spin–orbit coupling, which is strong on W, and can change which is lowest.", "r²SCAN+U can choose the wrong magnetic order, or give one to a crystal that really has none.", "A U can give moments to a compound with one d electron that really has none, as it does the metal SrVO₃, and VO₂, whose ions really pair.", "With a U, an order of the d orbitals can distort a crystal far more than it really does."], "caution": "Some of these results are doubtful; see the notes after them.", "structure": {"cell": {"a": 8.373, "b": 5.285, "c": 7.802, "beta": 96.47}, "sites": [["Ag", "2a", 0, 0, 0], ["W", "2c", 0, 0, 0.5], ["P", "4i", 0.3299, 0, 0.2962], ["O", "4i", 0.2216, 0, 0.4456], ["O", "4i", 0.2439, 0, 0.1199], ["O", "8j", 0.058, 0.2648, 0.6721]], "relaxed_in": "r²SCAN+U (U = 3 eV on W)", "starting_structure": "a calculated one from the Alexandria database"}, "values": {"refractive_index_at_long_wavelengths": 1.88, "electronic_permittivity": 3.54, "refractive_index_at_589_nm": 1.97, "refractive_index_at_589_nm_by_polarisation": {"at 22° from a": 1.92, "at 22° from b": 1.99, "at 25° from c": 2.01}, "birefringence_at_long_wavelengths": 0.035, "birefringence_at_589_nm": 0.092, "abbe_number": null, "onset_of_direct_absorption_at_1_per_μm_eV": 1.91, "onset_above_band_gap_eV": 0.18, "onset_of_direct_absorption_at_10_per_μm_eV": 3.44, "direct_absorption_at_589_nm_per_μm": 2.1, "efficiency_of_an_ideal_solar_cell_0.5_μm_thick_by_direct_absorption_percent": 19.3}, "ground_state": {"method": "r²SCAN+U", "program": "dft", "energy_above_hull_meV_per_atom": 29, "magnetic_order": "antiferromagnetic"}, "notes_on_the_results": {"notes": ["Every transition is moved up by 0.18 eV, which makes the least direct gap 1.84 eV, as in HSE06. The band gap in HSE06 is 1.72 eV, and without phonons nothing is absorbed between the two.", "The transition across r²SCAN+U's least direct gap is forbidden or nearly so: its Kane energy 2|p|²/m is under 0.01 eV. The first transition at that point whose mean Kane energy is 1 eV or more lies 2.63 eV higher.", "Some polarisation reaches 1 per μm at 1.86 eV, and each has done so by 2.39 eV. But they don't all reach it at once until 2.56 eV.", "Up to 9 eV, the mean ε₂, smoothed by 0.1 eV, has peaks of 0.35 at 2.1 eV, 0.80 at 2.8 eV, 0.87 at 3.5 eV and 2.7 at 4.7 eV.", "Light of 589 nm lies above the direct gap, so the index there is the real part of a complex one, which we haven't tested and which can change fast with the wavelength. The mean index rises by 0.0362 from 656 to 486 nm, for an Abbe number of 26.9, which doesn't count, since the crystal absorbs at or near those wavelengths.", "Sunlight (AM1.5G) offers 21.9 mA/cm² above the band gap of 1.72 eV, of which a film 500 nm thick on a mirror, with no reflection at its front, absorbs 14.8 by direct transitions. With only the radiative loss of a perfect absorber with that gap, a film's efficiency would be 19.3%.", "HSE06 can hold up moments and open a false gap in a compound of a 4d or 5d metal that is really a metal, as many ruthenates and molybdates are.", "The remaining notes are on the crystal's structure and ground state.", "The crystal's relaxation began in space group P-3m1 with 12 atoms in the primitive cell, and didn't keep that symmetry."]}, "run_times": {"this_property": ["HSE06 single point with band energies, 2 runs (24 atoms, 30 k-points, bands at 9 k-points, spin-polarised): 62 to 69 s each on 16 vCPUs (AMD EPYC).", "PBEsol+U single point, 2 runs (24 atoms, 8 k-points, spin-polarised): 11 to 14 s each on 4 vCPUs (AMD EPYC).", "PBEsol+U search for the lowest filling of the orbitals (24 atoms, 8 k-points, spin-polarised, light settings): 57 s on 4 vCPUs (AMD EPYC).", "r²SCAN+U single point with independent-particle optics (24 atoms, 120 k-points, 174 bands, k·p interpolation between the k-points, spin-polarised): 95 s on 16 vCPUs (AMD EPYC).", "r²SCAN+U single point with independent-particle optics (24 atoms, 120 k-points, 1 k-point for the optics, 45 empty bands, spin-polarised): 50 s on 16 vCPUs (AMD EPYC).", "Together these used 79 vCPU-minutes."]}}